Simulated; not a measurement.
{"formula": "Fe3GeC", "space_group": "C2/c", "property": "magnetocrystalline anisotropy and orbital moments", "method": {"name": "r²SCAN with spin–orbit coupling, in the projected form, by second variation, summed by tetrahedra, without the spins' canting", "program": "dft", "known_error": "On 20 ferromagnetic metals in our tests, given their measured structures and orders, it had the measured easy direction for 16 and the anisotropy constant within a factor of two for 10, but another order can reverse its sign. r²SCAN has no unique form for spins that can tilt. On 60 random magnets with small cells, in the DFT code but with smearing, older PAW data and coarser k-meshes, the spin–orbit part in its multicollinear form, which we trust less, differed from the projected form's by a median of 21%, and had the other sign for 6."}, "notes": ["These values belong to the calculated collinear order, which may well not be the real one, and another order would have others.", "The remaining notes are on the crystal's structure and ground state.", "r²SCAN puts the magnetic metals Cr, Fe and Co too low in energy beside many of their compounds, so one that has been made can seem unstable, most of all where that element is among its competing phases.", "A non-collinear magnetic order, of which none was calculated, may be lower.", "r²SCAN can give a metal moments that are too large, or that the real one lacks, and can choose the wrong order."], "caution": "The crystal's structure or ground state is in some doubt; see the notes after the results.", "values": {"anisotropy_constant_MJ_per_m3": 0.4, "anisotropy_energy_meV_per_magnetic_atom": 0.046, "easy_axis": "[0.51 0 1]", "hard_axis": "[−0.96 0 1]", "direction_is_clear_of_the_k_point_error": true, "orbital_moments_μB": {"spins along [0.51 0 1]": {"Fe1": 0.06, "Fe2": 0.046}, "spins along b": {"Fe1": 0.039, "Fe2": 0.047}}}, "structure": {"cell": {"a": 9.098, "b": 5.364, "c": 5.39, "beta": 121.73}, "sites": [["Fe", "4e", 0, 0.7099, 0.25], ["Fe", "8f", 0.233, 0.0462, 0.6959], ["Ge", "4e", 0, 0.2373, 0.25], ["C", "4c", 0.25, 0.25, 0]], "relaxed_in": "r²SCAN", "starting_structure": "a calculated one from the Alexandria database"}, "ground_state": {"method": "r²SCAN", "program": "dft", "energy_above_hull_meV_per_atom": 206, "magnetic_order": "antiferromagnetic", "kind_of_order_is_decided_in_this_method": false}, "notes_on_the_results": {"notes": ["In the calculated order, spins are parallel out to 2.67 Å, and opposed in half of the Fe2–Fe2 pairs at 2.73 Å and in all of the Fe1–Fe2 pairs at 2.82 Å. An element's sites are numbered as they come in the structure. The real crystal's pattern can be another.", "Spin–orbit coupling is added to the collinear state by second variation. In r²SCAN the spin moments within atomic spheres are Fe1 ±2.23, Fe2 ±2.10 μB.", "The easiest direction is [0.51 0 1]. Spins along b cost 0.046 meV per magnetic atom more, and along [−0.96 0 1], the hardest, 0.067. The barrier between the first two is K = 0.397 MJ/m³, to within about 0.035 from the k-points and how they are summed.", "In meV per magnetic atom, the energy along b less that along [0.51 0 1] is made of +0.100 from spin–orbit coupling in second variation with smearing, +0.002 from removing the smearing and −0.056 from the dipolar fields between the atoms (without a sample's shape). Half the change in each element's spin–orbit energy is Fe +0.107, Ge −0.009, C +0.001. That splits what two elements cause together equally between them, and would add up to the first part if second order were exact.", "Orbital moments are means over a site's atoms, projected on orthogonalised (Löwdin) atomic orbitals, in second variation, and positive where parallel to the atom's spin.", "The dipolar part is summed over the spin density of the run without spin–orbit coupling. It leaves out each atom's field on itself, taking an atom to be all the points that lie nearest to it. With touching spheres as the atoms, it would be −0.054 meV per magnetic atom, in place of −0.056.", "In its projected form, r²SCAN sees the spin density only along the direction that is being tested, so a tilt of the spins away from that direction has no exchange field. Symmetry lets the spins cant when they lie along some of these directions. The projected form leaves out the energy of that canting, which can exceed the whole anisotropy, and reverse its sign.", "The finest k-mesh has 9,072 points. The directions' energies are summed on it by tetrahedra, which have no smearing but converge more slowly with the k-mesh. The density, the spin and orbital moments and the elements' shares have a Gaussian smearing of 0.1 eV. The PAW data and the cutoff, of 561 eV, are the defaults of the DFT code.", "The anisotropy is for 0 K, and includes the dipolar energy. We haven't tested the orbital moments against measurements. The anisotropy belongs to the distorted crystal, and can be quite different in space group I4/mcm, with which the relaxation began.", "The remaining notes are on the crystal's structure and ground state.", "The crystal's relaxation began in space group I4/mcm with 10 atoms in the primitive cell, and didn't keep that symmetry.", "The magnetic order is undecided, since the lowest states are too close to rank with confidence."]}, "run_times": {"this_property": ["r²SCAN single point (10 atoms, 336 k-points, spin-polarised): 31 s on 8 vCPUs (Intel Xeon).", "NumPy and SciPy, dipolar sum over the spin density: 5 s on 8 vCPUs (Intel Xeon).", "r²SCAN single point with force-theorem magnetic anisotropy, continued from the converged state, 2 runs (10 atoms, 336 k-points, spin-polarised): 6.3 min (2,688-point k-mesh for the non-self-consistent bands) and 14 min (9,072-point k-mesh for the non-self-consistent bands) on 8 vCPUs (Intel Xeon).", "Together these used 2.8 vCPU-hours."]}}